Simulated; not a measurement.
{"series": "Responses to fields and strains: Zn0.67Mg0.33O with n Si on cation sites and n cation vacancies, in a cell of 48 formula units, stress-free", "what_changes": "the number n", "about": "These values are gathered from the members' own records, and the series may have further members that aren't given here. A pair of members is compared in the methods that have both. The methods disagree on it if two put it in opposite orders, each by more than any stated margin, and it's otherwise too close to tell if one is within that margin. Signs are counted likewise. A percentage is null where the mean size is within the margin. Agreement between methods doesn't show that they're right.", "quantities": [{"quantity": "the wurtzite phase's static permittivity along c", "methods_and_checks": ["DFT, for one domain at 0 K, from structures that the learned potential PET-MAD proposed. Each functional has its own relaxations. Against measurements, the static permittivity of stress-free cells in r²SCAN+rVV10 had errors of +12 to +18% (2 values) in ZnO and its alloys."], "members": [{"member": "n = 0 (Zn32Mg16O48)", "r²SCAN+rVV10": 8.22, "r²SCAN": 8.32, "PBEsol": 9.02, "LDA": 8.49, "HSE06": 8.06}, {"member": "n = 1 (Zn30Mg16SiO48)", "r²SCAN+rVV10": 8.59, "r²SCAN": 8.67, "PBEsol": 9.4, "LDA": 8.88, "HSE06": 8.41}, {"member": "n = 2 (Zn28Mg16Si2O48)", "r²SCAN+rVV10": 8.56, "r²SCAN": 8.65, "PBEsol": 9.33, "LDA": 8.81, "HSE06": 8.45}], "agreement": {"margin": 0.05, "all methods": {"on_each_member's_sign": {"agree": 3, "disagree": 0}, "on_each_pair's_order": {"agree": 2, "disagree": 0, "too_close_to_tell": 1}}, "r²SCAN against r²SCAN+rVV10": {"on_each_member's_sign": {"agree": 3, "disagree": 0}, "on_each_pair's_order": {"agree": 2, "disagree": 0, "too_close_to_tell": 1}, "mean_difference": 0.09, "mean_absolute_difference_as_percent_of_the_mean_size": 1.1, "mean_absolute_difference_in_changes_between_members_as_percent_of_their_mean_size": 5.4}, "PBEsol against r²SCAN+rVV10": {"on_each_member's_sign": {"agree": 3, "disagree": 0}, "on_each_pair's_order": {"agree": 2, "disagree": 0, "too_close_to_tell": 1}, "mean_difference": 0.793, "mean_absolute_difference_as_percent_of_the_mean_size": 9.4, "mean_absolute_difference_in_changes_between_members_as_percent_of_their_mean_size": 10.8}, "LDA against r²SCAN+rVV10": {"on_each_member's_sign": {"agree": 3, "disagree": 0}, "on_each_pair's_order": {"agree": 2, "disagree": 0, "too_close_to_tell": 1}, "mean_difference": 0.27, "mean_absolute_difference_as_percent_of_the_mean_size": 3.2, "mean_absolute_difference_in_changes_between_members_as_percent_of_their_mean_size": 10.8}, "HSE06 against r²SCAN+rVV10": {"on_each_member's_sign": {"agree": 3, "disagree": 0}, "on_each_pair's_order": {"agree": 2, "disagree": 0, "too_close_to_tell": 1}, "mean_difference": -0.15, "mean_absolute_difference_as_percent_of_the_mean_size": 1.8, "mean_absolute_difference_in_changes_between_members_as_percent_of_their_mean_size": 18.9}}}, {"quantity": "the wurtzite phase's e33, in C/m²", "methods_and_checks": ["DFT, for one domain at 0 K, from structures that the learned potential PET-MAD proposed. Each functional has its own relaxations. Against measurements, the constants e of stress-free cells in r²SCAN+rVV10 had errors of +9 to +43% (3 values) in ZnO and its alloys."], "members": [{"member": "n = 0 (Zn32Mg16O48)", "r²SCAN+rVV10": 1.45, "r²SCAN": 1.39, "PBEsol": 1.38, "LDA": 1.45, "HSE06": 1.31}, {"member": "n = 1 (Zn30Mg16SiO48)", "r²SCAN+rVV10": 1.48, "r²SCAN": 1.42, "PBEsol": 1.41, "LDA": 1.47, "HSE06": 1.35}, {"member": "n = 2 (Zn28Mg16Si2O48)", "r²SCAN+rVV10": 1.51, "r²SCAN": 1.41, "PBEsol": 1.41, "LDA": 1.51, "HSE06": 1.29}], "agreement": {"margin": 0.015, "all methods": {"on_each_member's_sign": {"agree": 3, "disagree": 0}, "on_each_pair's_order": {"agree": 1, "disagree": 2}}, "r²SCAN against r²SCAN+rVV10": {"on_each_member's_sign": {"agree": 3, "disagree": 0}, "on_each_pair's_order": {"agree": 2, "disagree": 0, "too_close_to_tell": 1}, "mean_difference": -0.0733, "mean_absolute_difference_as_percent_of_the_mean_size": 5.0, "mean_absolute_difference_in_changes_between_members_as_percent_of_their_mean_size": 66.7}, "PBEsol against r²SCAN+rVV10": {"on_each_member's_sign": {"agree": 3, "disagree": 0}, "on_each_pair's_order": {"agree": 2, "disagree": 0, "too_close_to_tell": 1}, "mean_difference": -0.08, "mean_absolute_difference_as_percent_of_the_mean_size": 5.4, "mean_absolute_difference_in_changes_between_members_as_percent_of_their_mean_size": 50.0}, "LDA against r²SCAN+rVV10": {"on_each_member's_sign": {"agree": 3, "disagree": 0}, "on_each_pair's_order": {"agree": 3, "disagree": 0}, "mean_difference": -0.00333, "mean_absolute_difference_as_percent_of_the_mean_size": 0.2, "mean_absolute_difference_in_changes_between_members_as_percent_of_their_mean_size": 16.7}, "HSE06 against r²SCAN+rVV10": {"on_each_member's_sign": {"agree": 3, "disagree": 0}, "on_each_pair's_order": {"agree": 1, "disagree": 2}, "mean_difference": -0.163, "mean_absolute_difference_as_percent_of_the_mean_size": 11.0, "mean_absolute_difference_in_changes_between_members_as_percent_of_their_mean_size": 150.0}}}, {"quantity": "the wurtzite phase's d33 with its plane clamped, in pm/V", "methods_and_checks": ["DFT, for one domain at 0 K, from structures that the learned potential PET-MAD proposed. Each functional has its own relaxations. Against measurements, the constants d of stress-free cells in r²SCAN+rVV10 had errors of +71 to +122% (2 values) in ZnO and its alloys."], "members": [{"member": "n = 0 (Zn32Mg16O48)", "r²SCAN+rVV10": 7.35, "r²SCAN": 7.04, "PBEsol": 7.26, "LDA": 7.02, "HSE06": 6.65}, {"member": "n = 1 (Zn30Mg16SiO48)", "r²SCAN+rVV10": 8.18, "r²SCAN": 7.83, "PBEsol": 8.08, "LDA": 7.76, "HSE06": 7.43}, {"member": "n = 2 (Zn28Mg16Si2O48)", "r²SCAN+rVV10": 9.4, "r²SCAN": 8.66, "PBEsol": 9.0, "LDA": 9.02, "HSE06": 7.8}], "agreement": {"margin": 0.05, "all methods": {"on_each_member's_sign": {"agree": 3, "disagree": 0}, "on_each_pair's_order": {"agree": 3, "disagree": 0}}, "r²SCAN against r²SCAN+rVV10": {"on_each_member's_sign": {"agree": 3, "disagree": 0}, "on_each_pair's_order": {"agree": 3, "disagree": 0}, "mean_difference": -0.467, "mean_absolute_difference_as_percent_of_the_mean_size": 5.6, "mean_absolute_difference_in_changes_between_members_as_percent_of_their_mean_size": 21.0}, "PBEsol against r²SCAN+rVV10": {"on_each_member's_sign": {"agree": 3, "disagree": 0}, "on_each_pair's_order": {"agree": 3, "disagree": 0}, "mean_difference": -0.197, "mean_absolute_difference_as_percent_of_the_mean_size": 2.4, "mean_absolute_difference_in_changes_between_members_as_percent_of_their_mean_size": 15.1}, "LDA against r²SCAN+rVV10": {"on_each_member's_sign": {"agree": 3, "disagree": 0}, "on_each_pair's_order": {"agree": 3, "disagree": 0}, "mean_difference": -0.377, "mean_absolute_difference_as_percent_of_the_mean_size": 4.5, "mean_absolute_difference_in_changes_between_members_as_percent_of_their_mean_size": 4.4}, "HSE06 against r²SCAN+rVV10": {"on_each_member's_sign": {"agree": 3, "disagree": 0}, "on_each_pair's_order": {"agree": 3, "disagree": 0}, "mean_difference": -1.02, "mean_absolute_difference_as_percent_of_the_mean_size": 12.2, "mean_absolute_difference_in_changes_between_members_as_percent_of_their_mean_size": 43.9}}}, {"quantity": "the wurtzite phase's thickness coupling kt², in %", "methods_and_checks": ["DFT, for one domain at 0 K, from structures that the learned potential PET-MAD proposed. Each functional has its own relaxations. This quantity wasn't checked against measurements in ZnO."], "members": [{"member": "n = 0 (Zn32Mg16O48)", "r²SCAN+rVV10": 12.8, "r²SCAN": 11.7, "PBEsol": 11.2, "LDA": 11.9, "HSE06": 10.9}, {"member": "n = 1 (Zn30Mg16SiO48)", "r²SCAN+rVV10": 13.7, "r²SCAN": 12.6, "PBEsol": 12.0, "LDA": 12.6, "HSE06": 11.9}, {"member": "n = 2 (Zn28Mg16Si2O48)", "r²SCAN+rVV10": 15.7, "r²SCAN": 13.7, "PBEsol": 13.3, "LDA": 14.9, "HSE06": 11.9}], "agreement": {"margin": 0.15, "all methods": {"on_each_member's_sign": {"agree": 3, "disagree": 0}, "on_each_pair's_order": {"agree": 2, "disagree": 0, "too_close_to_tell": 1}}, "r²SCAN against r²SCAN+rVV10": {"on_each_member's_sign": {"agree": 3, "disagree": 0}, "on_each_pair's_order": {"agree": 3, "disagree": 0}, "mean_difference": -1.4, "mean_absolute_difference_as_percent_of_the_mean_size": 10.0, "mean_absolute_difference_in_changes_between_members_as_percent_of_their_mean_size": 31.0}, "PBEsol against r²SCAN+rVV10": {"on_each_member's_sign": {"agree": 3, "disagree": 0}, "on_each_pair's_order": {"agree": 3, "disagree": 0}, "mean_difference": -1.9, "mean_absolute_difference_as_percent_of_the_mean_size": 13.5, "mean_absolute_difference_in_changes_between_members_as_percent_of_their_mean_size": 27.6}, "LDA against r²SCAN+rVV10": {"on_each_member's_sign": {"agree": 3, "disagree": 0}, "on_each_pair's_order": {"agree": 3, "disagree": 0}, "mean_difference": -0.933, "mean_absolute_difference_as_percent_of_the_mean_size": 6.6, "mean_absolute_difference_in_changes_between_members_as_percent_of_their_mean_size": 10.3}, "HSE06 against r²SCAN+rVV10": {"on_each_member's_sign": {"agree": 3, "disagree": 0}, "on_each_pair's_order": {"agree": 2, "disagree": 0, "too_close_to_tell": 1}, "mean_difference": -2.5, "mean_absolute_difference_as_percent_of_the_mean_size": 17.8, "mean_absolute_difference_in_changes_between_members_as_percent_of_their_mean_size": 69.0}}}, {"quantity": "the wurtzite phase's C33, in GPa", "methods_and_checks": ["DFT, for one domain at 0 K, from structures that the learned potential PET-MAD proposed. Each functional has its own relaxations. Against measurements, the stiffness of stress-free cells in r²SCAN+rVV10 had errors of −19 to +14% (5 values) in ZnO and its alloys."], "members": [{"member": "n = 0 (Zn32Mg16O48)", "r²SCAN+rVV10": 197.0, "r²SCAN": 197.0, "PBEsol": 190.0, "LDA": 206.0, "HSE06": 198.0}, {"member": "n = 1 (Zn30Mg16SiO48)", "r²SCAN+rVV10": 181.0, "r²SCAN": 181.0, "PBEsol": 174.0, "LDA": 189.0, "HSE06": 182.0}, {"member": "n = 2 (Zn28Mg16Si2O48)", "r²SCAN+rVV10": 160.0, "r²SCAN": 163.0, "PBEsol": 156.0, "LDA": 167.0, "HSE06": 166.0}], "agreement": {"margin": 1.5, "all methods": {"on_each_member's_sign": {"agree": 3, "disagree": 0}, "on_each_pair's_order": {"agree": 3, "disagree": 0}}, "r²SCAN against r²SCAN+rVV10": {"on_each_member's_sign": {"agree": 3, "disagree": 0}, "on_each_pair's_order": {"agree": 3, "disagree": 0}, "mean_difference": 1.0, "mean_absolute_difference_as_percent_of_the_mean_size": 0.6, "mean_absolute_difference_in_changes_between_members_as_percent_of_their_mean_size": 8.1}, "PBEsol against r²SCAN+rVV10": {"on_each_member's_sign": {"agree": 3, "disagree": 0}, "on_each_pair's_order": {"agree": 3, "disagree": 0}, "mean_difference": -6.0, "mean_absolute_difference_as_percent_of_the_mean_size": 3.3, "mean_absolute_difference_in_changes_between_members_as_percent_of_their_mean_size": 8.1}, "LDA against r²SCAN+rVV10": {"on_each_member's_sign": {"agree": 3, "disagree": 0}, "on_each_pair's_order": {"agree": 3, "disagree": 0}, "mean_difference": 8.0, "mean_absolute_difference_as_percent_of_the_mean_size": 4.5, "mean_absolute_difference_in_changes_between_members_as_percent_of_their_mean_size": 5.4}, "HSE06 against r²SCAN+rVV10": {"on_each_member's_sign": {"agree": 3, "disagree": 0}, "on_each_pair's_order": {"agree": 3, "disagree": 0}, "mean_difference": 2.67, "mean_absolute_difference_as_percent_of_the_mean_size": 1.5, "mean_absolute_difference_in_changes_between_members_as_percent_of_their_mean_size": 13.5}}}]}